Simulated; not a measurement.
{"formula": "Nb5Mo4Cu", "space_group": "P4/mmm", "property": "plasma frequency and Fermi velocity", "method": {"name": "r²SCAN", "program": "The DFT code and BoltzTraP2 26.3.1", "known_error": "In our tests on 28 metals, its plasma frequencies missed the measured ones by 13% in the median and were mostly too high, most of all in the magnets Fe and FeSn, at 1.7 and 2.6 times the measured."}, "notes": ["BoltzTraP2 interpolated the bands from 795 irreducible k-points. The sums over the Fermi surface are at 300 K, without spin–orbit coupling. The plasma frequency is Drude's, unscreened. All electrons are taken to have one mean free path λ, which isn't calculated. Correlations that make electrons heavier are left out."], "values": {"plasma_frequency_eV": 5.15, "rms_fermi_velocity_1e5_m_per_s": 4.69, "resistivity_times_mean_free_path_1e-16_ohm_m2": 10.0, "lowest_plasma_frequency_eV": 3.86, "highest_plasma_frequency_eV": 5.69, "resistivity_times_mean_free_path_along_best_axis_1e-16_ohm_m2": 8.19, "resistivity_times_mean_free_path_along_worst_axis_1e-16_ohm_m2": 18.3}, "structure": {"cell": {"a": 3.235, "c": 15.624}, "sites": [["Nb", "1a", 0, 0, 0], ["Nb", "2g", 0, 0, 0.2054], ["Nb", "2g", 0, 0, 0.4055], ["Mo", "2h", 0.5, 0.5, 0.1023], ["Mo", "2h", 0.5, 0.5, 0.3084], ["Cu", "1d", 0.5, 0.5, 0.5]], "relaxed_in": "r²SCAN", "starting_structure": "a calculated one from the Alexandria database"}, "ground_state": {"method": "r²SCAN", "program": "dft", "energy_above_hull_meV_per_atom": 50, "magnetic_order": "none"}, "notes_on_the_results": {"notes": ["The plasma frequency is 5.69 eV in the ab plane and 3.86 along c, with a root mean square of 5.15. On their own k-mesh, these sums have 0.76 states per eV and atom at the Fermi level.", "The resistivity times λ is 8.19 × 10⁻¹⁶ Ω m² in the ab plane and 18.3 along c, with a harmonic mean of 10.0."]}, "run_times": {"this_property": ["r²SCAN single point with band energies (10 atoms, 288 k-points, bands at 63 k-points): 18 s on 4 vCPUs (AMD EPYC).", "r²SCAN single point with band energies, 6 runs (10 atoms, 288 k-points): from 8 s (bands at 128 k-points) to 24 s (bands at 795 k-points) on 16 vCPUs (AMD EPYC), summing to 91 s.", "BoltzTraP2, band interpolation and Boltzmann transport, 4 runs (10 atoms): from 8 s (14 bands, 128 irreducible k-points) to 18 s (15 bands, 795 irreducible k-points) on 4 vCPUs, summing to 43 s.", "Together these used 28 vCPU-minutes."]}}